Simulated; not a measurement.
{"formula": "AgInTe2", "space_group": "I-42d", "property": "relaxed structure and ground state", "method": {"name": "r²SCAN+rVV10", "program": "dft", "spin_orbit_shift_from": {"band gap": "r²SCAN+rVV10+SOC", "formation energy": "r²SCAN+rVV10+SOC"}, "in_general": "The crystal is relaxed with density functional theory in a plane-wave PAW code, using r²SCAN+rVV10, with spin. That is r²SCAN, a meta-GGA functional, with the nonlocal rVV10 term for dispersion forces. DFT starts from a learned potential's guess (PET-MAD or PET-OMat) where that lies near the starting structure, and from the starting structure too where the guess goes far. A few collinear magnetic orders are tried wherever a moment survives, and the relaxation keeps the starting symmetry unless such an order lowers it. All this is at 0 K, for perfectly ordered crystals, without zero-point energy, spin–orbit coupling or a Hubbard U."}, "structure": {"cell": {"a": 6.481, "c": 12.74}, "sites": [["Ag", "4a", 0, 0, 0], ["In", "4b", 0, 0, 0.5], ["Te", "8d", 0.2459, 0.25, 0.125]], "relaxed_in": "r²SCAN+rVV10", "starting_structure": "a measured one from the Crystallography Open Database", "before_relaxation": {"space_group": "I-42d", "cell": {"a": 6.467, "c": 12.633}, "sites": [["Ag", "4a", 0, 0, 0], ["In", "4b", 0, 0, 0.5], ["Te", "8d", 0.2618, 0.25, 0.125]]}}, "values": {"volume_Å3_per_atom": 33.45, "density_g_per_cm3": 5.93, "formation_energy_eV_per_atom": -0.325, "cohesive_energy_eV_per_atom": 3.03, "band_gap_eV": 0.56, "least_direct_gap_eV": 0.56, "formation_energy_with_spin_orbit_eV_per_atom": -0.319, "band_gap_with_spin_orbit_eV": 0.37, "magnetic_order": "none"}, "measured": ["Measured at an unlisted temperature: a = 6.467 Å and c = 12.633 Å (Kasiviswanathan et al., Journal of Materials Science Letters, 1986; COD 1509412). The relaxed volume is 1.3% larger. In the measured cell, the relaxed fractional coordinates put every atom within 0.11 Å of its measured place."], "notes_on_the_results": {"notes": ["Relaxed AgInTe₂: space group I-42d, 8 atoms in the primitive cell, 33.45 Å³ per atom, 5.93 g/cm³", "Neighbours: Ag has 4 Te at 2.78 Å [AgTe₄ tetrahedron]. In has 4 Te at 2.81 Å [InTe₄ tetrahedron]. Te has 2 Ag at 2.78 Å and 2 In at 2.81 Å.", "Formation energy: −0.325 eV per atom, from fcc Ag (space group Fm-3m), fcc In (space group Fm-3m) and trigonal Te (space group P3_121).", "Magnetism: no moments survive from a start with parallel spins.", "Band gap (r²SCAN+rVV10): 0.56 eV, direct, at Γ.", "Band gap in r²SCAN+rVV10, with spin–orbit coupling: 0.37 eV, against 0.56 eV without it. With it the gap is direct, or nearly so.", "In r²SCAN+rVV10 the coupling raises the formation energy by 0.006 eV per atom, to −0.319."]}, "run_times": {"this_calculation": ["r²SCAN+rVV10 single point, 4 runs (8 atoms): from 16 s (75 k-points) to 48 s (32 k-points, spin-polarised) on 4 vCPUs (AMD EPYC), summing to 1.8 min.", "r²SCAN+rVV10 relaxation (8 atoms, 75 k-points, 5 steps): 87 s on 4 vCPUs (AMD EPYC).", "r²SCAN+rVV10 single point with band energies (8 atoms, 5×5×5 k-mesh, bands at 61 k-points): 15 s on 16 vCPUs (AMD EPYC).", "r²SCAN+rVV10 single point with band energies (8 atoms, 5×5×5 k-mesh, bands at 3 k-points): 19 s on 4 vCPUs (AMD EPYC).", "r²SCAN+rVV10+SOC single point with band energies, 2 runs (8 atoms, 75 k-points): 30 s (bands at 9 k-points) and 71 s (with a search for the band edges over many further k-points) on 16 vCPUs (AMD EPYC).", "Together these used 45 vCPU-minutes."]}}